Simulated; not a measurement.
{"material": "amorphous Hf₀.₉B₀.₁O₁.₄₂N₀.₃₅ on Si", "family": "amorphous insulators on silicon, germanium and other cubic channels", "design": {"channel": "Si", "host": "Hf", "guest": "B", "share": 0.1, "nitrogen": 0.2}, "what": "one periodic stack of amorphous Hf₀.₉B₀.₁O₁.₄₂N₀.₃₅ and Si(001), with two interfaces", "formula": "Hf38B4N18O71Si88", "method": "A stack is periodic, with two abrupt interfaces on Si(001), and has no native oxide, interlayer, hydrogen or fixed charge. The insulator has just enough extra anions to take the electrons of the faces' cut bonds. The insulator was melted and quenched between the faces by the learned potential PET-MAD, with every mass set to 25 u, under restraints that keep the channel whole, its back bonds free of anions, the anions apart and the film unpolarised. Then r²SCAN relaxed it for up to about eight steps at one k-point, with the channel's inner planes held, and lined up the two sides by the potentials at their atoms. The insulator's edges are medians over 6 cells of the glass alone, which PET-MAD quenched and r²SCAN relaxed. They are from PBE0 with 1/ε∞ of exact exchange, in one snapshot of PET-MAD's zero-point and 300 K vibrations. The channel's edges are HSE06's at r²SCAN's lattice, with the valence edge raised as spin–orbit coupling raises r²SCAN's. The code is our DFT code, but for the channel's lattice and spin–orbit shift and the glass's ε∞, which are VASP's.", "check_against_measurements": {"summary": "This method failed its check, against internal photoemission from one group on 12 channels and photoemission from seven groups on silicon. Between channels, a change in the insulator's conduction edge over the channel's valence edge was 0.68 eV off (root mean square), where 0.5 was allowed and predicting no change gives 0.70. A change of insulator was 0.69 eV off for electrons, against 0.64, and 0.87 for holes, against 0.92. Without silica, both were about twice as far off as predicting no change. Against internal photoemission, the conduction edges of insulators other than silica lay 0.5 eV too low on silicon, on average, and 0.5 eV too high on germanium. Barriers for holes were 0.7 eV too high on average, and Al₂O₃'s and HfO₂'s on silicon 0.9 to 2.3 eV too high. Nine of the alloy channels weren't compared, SiGe among them. The channel's gap, which the barrier for electrons subtracts, is unchecked, as are the density, the permittivity and the bonds.", "properties": {}}, "caveats": ["The potential feels no long-range field, and it sets where the ions near the interface end up, and so the interface's dipole. Melting eight pairs again in r²SCAN moved their mean barriers by up to 0.7 eV, and the standard errors leave that out.", "A stack has a gap if r²SCAN gives it over 0.3 eV at its one k-point. The others are averaged in, and the mean is unsound if they are the majority.", "By our own rule, a cell is partly crystallised if its cations' strongest Bragg peak is over half a perfect crystal's. Glassy ones have 0.15 to 0.4 of it, and some lie between.", "The hybrid's gaps of these glasses can miss those of real films by about 2 eV either way. Silica's is 9.9 eV against a measured 8.9 (Afanas'ev and Stesmans, 2000)."], "against_photoemission": "This very pair wasn't compared. In the check's HfO₂ on Si, the insulator's conduction edge over the channel's valence edge is 0.65 eV below the median of 3 series of measurements (whose values span 0.1 eV), and the barrier for holes is 1.12 eV above the median of 6 series of measurements (whose values span 0.6 eV). In the check's Hf₀.₉Si₀.₁O₂ on Si, the insulator's conduction edge over the channel's valence edge is 0.25 eV below one group's measured value, and the barrier for holes is 0.63 eV above one group's measured value. Nitrogen moves the valence edge, and this design may miss by another amount.", "this_stack": {"electron_barrier_ev": 1.331, "hole_barrier_ev": 2.348, "r2scan_gap_at_one_k_point_ev": 0.89}, "mean_of_all_stacks": {"electron_barrier_ev": 1.328, "hole_barrier_ev": 2.351, "percent_with_a_gap": 90.0}, "partly_crystallised": false, "strongest_bragg_peak_of_the_cations": 0.195, "mean_atom_of_the_channel_faces": {"bonds_to_insulator_anions": 2.0, "bonds_to_insulator_cations": 0.125, "bonds_along_the_face": 0.0, "share_with_under_four_bonds": 0.0}, "largest_force_left_ev_angstrom": 0.267, "quench_ps": 13.8, "structure_from_learned_potential": {"lattice_angstrom": [[10.88, 0.0, 0.0], [0.0, 10.88, 0.0], [0.0, 0.0, 29.686]], "sites_fractional": [["Si", 0.9835, 0.9762, 0.4532], ["Si", 0.2738, 0.2827, 0.4611], ["Si", 0.0225, 0.5135, 0.4511], ["Si", 0.2346, 0.712, 0.4655], ["Si", 0.5257, 0.0336, 0.4689], ["Si", 0.7466, 0.2284, 0.4569], ["Si", 0.4916, 0.4725, 0.4628], ["Si", 0.7812, 0.7702, 0.4694], ["Si", 0.1358, 0.3754, 0.4091], ["Si", 0.3803, 0.1297, 0.4181], ["Si", 0.1358, 0.8648, 0.4158], ["Si", 0.384, 0.6206, 0.4172], ["Si", 0.6282, 0.3696, 0.4133], ["Si", 0.8762, 0.1172, 0.4091], ["Si", 0.6302, 0.878, 0.4221], ["Si", 0.8713, 0.6297, 0.4143], ["Si", 0.0022, 0.2504, 0.3665], ["Si", 0.2538, 0.0009, 0.3703], ["Si", 0.0023, 0.7495, 0.3678], ["Si", 0.2588, 0.5051, 0.3661], ["Si", 0.5003, 0.2482, 0.3674], ["Si", 0.7433, 0.9952, 0.3672], ["Si", 0.5033, 0.7545, 0.3715], ["Si", 0.7497, 0.5016, 0.368], ["Si", 0.125, 0.125, 0.3207], ["Si", 0.375, 0.375, 0.3207], ["Si", 0.125, 0.625, 0.3207], ["Si", 0.375, 0.875, 0.3207], ["Si", 0.625, 0.125, 0.3207], ["Si", 0.875, 0.375, 0.3207], ["Si", 0.625, 0.625, 0.3207], ["Si", 0.875, 0.875, 0.3207], ["Si", 0.0, 0.0, 0.2749], ["Si", 0.25, 0.25, 0.2749], ["Si", 0.0, 0.5, 0.2749], ["Si", 0.25, 0.75, 0.2749], ["Si", 0.5, 0.0, 0.2749], ["Si", 0.75, 0.25, 0.2749], ["Si", 0.5, 0.5, 0.2749], ["Si", 0.75, 0.75, 0.2749], ["Si", 0.125, 0.375, 0.2291], ["Si", 0.375, 0.125, 0.2291], ["Si", 0.125, 0.875, 0.2291], ["Si", 0.375, 0.625, 0.2291], ["Si", 0.625, 0.375, 0.2291], ["Si", 0.875, 0.125, 0.2291], ["Si", 0.625, 0.875, 0.2291], ["Si", 0.875, 0.625, 0.2291], ["Si", 0.0, 0.25, 0.1832], ["Si", 0.25, 0.0, 0.1832], ["Si", 0.0, 0.75, 0.1832], ["Si", 0.25, 0.5, 0.1832], ["Si", 0.5, 0.25, 0.1832], ["Si", 0.75, 0.0, 0.1832], ["Si", 0.5, 0.75, 0.1832], ["Si", 0.75, 0.5, 0.1832], ["Si", 0.125, 0.125, 0.1374], ["Si", 0.375, 0.375, 0.1374], ["Si", 0.125, 0.625, 0.1374], ["Si", 0.375, 0.875, 0.1374], ["Si", 0.625, 0.125, 0.1374], ["Si", 0.875, 0.375, 0.1374], ["Si", 0.625, 0.625, 0.1374], ["Si", 0.875, 0.875, 0.1374], ["Si", 0.9945, 0.0043, 0.0904], ["Si", 0.2485, 0.2512, 0.0908], ["Si", 0.9997, 0.4993, 0.0897], ["Si", 0.2588, 0.7452, 0.0896], ["Si", 0.5009, 0.9919, 0.0923], ["Si", 0.7513, 0.2532, 0.0913], ["Si", 0.496, 0.5058, 0.0935], ["Si", 0.7434, 0.7572, 0.0904], ["Si", 0.1321, 0.3805, 0.0414], ["Si", 0.3784, 0.1177, 0.0492], ["Si", 0.1345, 0.8825, 0.0491], ["Si", 0.3921, 0.6252, 0.0399], ["Si", 0.618, 0.3808, 0.0505], ["Si", 0.8696, 0.1323, 0.0415], ["Si", 0.6182, 0.8793, 0.0401], ["Si", 0.8632, 0.6246, 0.0472], ["Si", 0.0249, 0.2335, 0.9975], ["Si", 0.237, 0.0232, 0.0003], ["Si", 0.0163, 0.7399, 0.0124], ["Si", 0.3055, 0.4568, 0.9986], ["Si", 0.5009, 0.245, 0.0065], ["Si", 0.7021, 0.049, 0.9978], ["Si", 0.5343, 0.7303, 0.9851], ["Si", 0.7177, 0.5154, 0.0002], ["N", 0.1131, 0.6162, 0.478], ["O", 0.1814, 0.2783, 0.879], ["Hf", 0.4104, 0.0445, 0.58], ["Hf", 0.7756, 0.527, 0.6803], ["O", 0.0281, 0.5832, 0.9127], ["O", 0.2846, 0.4694, 0.7727], ["O", 0.2353, 0.92, 0.7451], ["O", 0.2186, 0.2357, 0.5107], ["Hf", 0.4623, 0.982, 0.9103], ["O", 0.2741, 0.1718, 0.6893], ["O", 0.7497, 0.9678, 0.9549], ["O", 0.7676, 0.9186, 0.6246], ["Hf", 0.4651, 0.4641, 0.8002], ["O", 0.7724, 0.4086, 0.9665], ["Hf", 0.9837, 0.214, 0.7404], ["O", 0.0446, 0.0642, 0.4912], ["O", 0.9828, 0.0312, 0.7599], ["O", 0.304, 0.5117, 0.9446], ["O", 0.2787, 0.1947, 0.5914], ["O", 0.8357, 0.2951, 0.7637], ["O", 0.3344, 0.9528, 0.6452], ["O", 0.3827, 0.1525, 0.8984], ["O", 0.2802, 0.7207, 0.5186], ["O", 0.2377, 0.5362, 0.8594], ["O", 0.8162, 0.9694, 0.8555], ["Hf", 0.6996, 0.2982, 0.9222], ["N", 0.989, 0.779, 0.9561], ["Hf", 0.1479, 0.6083, 0.5472], ["O", 0.5427, 0.37, 0.9082], ["O", 0.6137, 0.6307, 0.6911], ["O", 0.9652, 0.565, 0.5692], ["Hf", 0.6405, 0.2575, 0.7368], ["O", 0.0074, 0.2348, 0.5834], ["N", 0.4705, 0.7909, 0.9354], ["N", 0.1967, 0.451, 0.5859], ["O", 0.533, 0.6815, 0.5953], ["O", 0.7488, 0.4074, 0.573], ["O", 0.7024, 0.6311, 0.8187], ["Hf", 0.1211, 0.1048, 0.5471], ["Hf", 0.0096, 0.2032, 0.8856], ["N", 0.9759, 0.5834, 0.6745], ["Hf", 0.3068, 0.7451, 0.7518], ["N", 0.7424, 0.7121, 0.5191], ["O", 0.4598, 0.4786, 0.5877], ["B", 0.7397, 0.0623, 0.8675], ["O", 0.4906, 0.5773, 0.8637], ["O", 0.9708, 0.3411, 0.8419], ["N", 0.0051, 0.8326, 0.86], ["Hf", 0.6681, 0.5894, 0.5556], ["O", 0.4643, 0.6402, 0.7719], ["Hf", 0.3458, 0.3523, 0.5561], ["O", 0.9371, 0.8024, 0.7643], ["O", 0.7698, 0.7438, 0.8917], ["Hf", 0.913, 0.0581, 0.6225], ["O", 0.472, 0.8716, 0.7451], ["Hf", 0.8315, 0.7788, 0.8266], ["O", 0.0105, 0.9646, 0.576], ["O", 0.9835, 0.271, 0.9458], ["Hf", 0.6438, 0.7725, 0.6441], ["Hf", 0.9285, 0.389, 0.5519], ["O", 0.2411, 0.4037, 0.6775], ["O", 0.3724, 0.6185, 0.6427], ["Hf", 0.1568, 0.9053, 0.622], ["O", 0.7936, 0.1714, 0.8825], ["Hf", 0.2978, 0.1456, 0.8308], ["O", 0.8843, 0.8814, 0.4758], ["Hf", 0.6346, 0.7045, 0.7544], ["O", 0.4686, 0.0019, 0.5185], ["B", 0.0395, 0.6525, 0.9487], ["O", 0.8076, 0.2714, 0.5063], ["O", 0.5649, 0.9611, 0.6097], ["Hf", 0.1569, 0.2622, 0.6399], ["Hf", 0.2953, 0.3141, 0.7327], ["O", 0.9349, 0.6137, 0.8225], ["Hf", 0.139, 0.9291, 0.8997], ["O", 0.3767, 0.3288, 0.8365], ["O", 0.0967, 0.62, 0.9893], ["N", 0.1698, 0.2392, 0.7799], ["O", 0.3964, 0.0999, 0.7765], ["O", 0.717, 0.8316, 0.707], ["Hf", 0.6631, 0.5914, 0.8906], ["N", 0.9856, 0.8705, 0.661], ["O", 0.6143, 0.0392, 0.8705], ["Hf", 0.5474, 0.9883, 0.798], ["O", 0.9964, 0.0313, 0.9207], ["O", 0.1343, 0.1301, 0.9917], ["Hf", 0.3856, 0.0282, 0.7068], ["O", 0.0247, 0.2934, 0.6845], ["N", 0.149, 0.037, 0.8452], ["N", 0.7396, 0.1161, 0.5921], ["O", 0.6583, 0.1186, 0.7828], ["O", 0.5779, 0.5048, 0.506], ["O", 0.2443, 0.972, 0.5636], ["Hf", 0.9479, 0.702, 0.6235], ["B", 0.4497, 0.5899, 0.6086], ["Hf", 0.1988, 0.5681, 0.6486], ["O", 0.7598, 0.4434, 0.8749], ["O", 0.8082, 0.5823, 0.745], ["N", 0.3836, 0.325, 0.9806], ["O", 0.6781, 0.8524, 0.7952], ["Hf", 0.3592, 0.6476, 0.9042], ["O", 0.1933, 0.6619, 0.709], ["Hf", 0.0197, 0.6284, 0.7428], ["O", 0.6338, 0.1441, 0.4848], ["Hf", 0.8792, 0.9244, 0.7122], ["O", 0.5376, 0.1229, 0.7018], ["N", 0.165, 0.7276, 0.7938], ["Hf", 0.0932, 0.6625, 0.8553], ["Hf", 0.3619, 0.3338, 0.9094], ["O", 0.8687, 0.0987, 0.6898], ["O", 0.4719, 0.3433, 0.7442], ["O", 0.2801, 0.9763, 0.9488], ["N", 0.139, 0.7166, 0.6061], ["Hf", 0.8734, 0.8853, 0.9186], ["O", 0.0294, 0.4619, 0.7698], ["O", 0.6424, 0.405, 0.7917], ["Hf", 0.8268, 0.4512, 0.8063], ["O", 0.2253, 0.7636, 0.894], ["O", 0.4052, 0.9554, 0.8491], ["B", 0.6841, 0.0037, 0.6064], ["O", 0.985, 0.4213, 0.4929], ["Hf", 0.6685, 0.2435, 0.5524], ["Hf", 0.1538, 0.3956, 0.8183], ["N", 0.7632, 0.6482, 0.6228], ["O", 0.7108, 0.3626, 0.6866], ["N", 0.6323, 0.6136, 0.9657], ["O", 0.0998, 0.0844, 0.6393], ["N", 0.6074, 0.1624, 0.9718], ["N", 0.3762, 0.3845, 0.487], ["Hf", 0.0951, 0.914, 0.793], ["O", 0.4912, 0.2196, 0.5668]]}, "structure_after_r2scan": {"lattice_angstrom": [[10.88, 0.0, 0.0], [0.0, 10.88, 0.0], [0.0, 0.0, 29.686]], "sites_fractional": [["Si", 0.9811, 0.9755, 0.4525], ["Si", 0.2711, 0.2785, 0.4594], ["Si", 0.0224, 0.5142, 0.4485], ["Si", 0.231, 0.7193, 0.4612], ["Si", 0.5232, 0.0383, 0.4621], ["Si", 0.7446, 0.2294, 0.4544], ["Si", 0.4885, 0.4691, 0.4609], ["Si", 0.7776, 0.7697, 0.4657], ["Si", 0.1334, 0.3724, 0.4082], ["Si", 0.3777, 0.1318, 0.4145], ["Si", 0.1328, 0.8681, 0.4137], ["Si", 0.3853, 0.6232, 0.4171], ["Si", 0.6272, 0.3707, 0.4116], ["Si", 0.8758, 0.117, 0.4084], ["Si", 0.6289, 0.8791, 0.4201], ["Si", 0.8702, 0.6292, 0.413], ["Si", 0.001, 0.2494, 0.3656], ["Si", 0.252, 0.0011, 0.3683], ["Si", 0.0009, 0.7495, 0.3667], ["Si", 0.259, 0.5043, 0.3664], ["Si", 0.5008, 0.2494, 0.3656], ["Si", 0.7436, 0.9956, 0.3662], ["Si", 0.5033, 0.7541, 0.3701], ["Si", 0.7497, 0.5019, 0.3669], ["Si", 0.125, 0.125, 0.3207], ["Si", 0.375, 0.375, 0.3207], ["Si", 0.125, 0.625, 0.3207], ["Si", 0.375, 0.875, 0.3207], ["Si", 0.625, 0.125, 0.3207], ["Si", 0.875, 0.375, 0.3207], ["Si", 0.625, 0.625, 0.3207], ["Si", 0.875, 0.875, 0.3207], ["Si", 0.0, 0.0, 0.2749], ["Si", 0.25, 0.25, 0.2749], ["Si", 0.0, 0.5, 0.2749], ["Si", 0.25, 0.75, 0.2749], ["Si", 0.5, 0.0, 0.2749], ["Si", 0.75, 0.25, 0.2749], ["Si", 0.5, 0.5, 0.2749], ["Si", 0.75, 0.75, 0.2749], ["Si", 0.125, 0.375, 0.2291], ["Si", 0.375, 0.125, 0.2291], ["Si", 0.125, 0.875, 0.2291], ["Si", 0.375, 0.625, 0.2291], ["Si", 0.625, 0.375, 0.2291], ["Si", 0.875, 0.125, 0.2291], ["Si", 0.625, 0.875, 0.2291], ["Si", 0.875, 0.625, 0.2291], ["Si", 0.0, 0.25, 0.1832], ["Si", 0.25, 0.0, 0.1832], ["Si", 0.0, 0.75, 0.1832], ["Si", 0.25, 0.5, 0.1832], ["Si", 0.5, 0.25, 0.1832], ["Si", 0.75, 0.0, 0.1832], ["Si", 0.5, 0.75, 0.1832], ["Si", 0.75, 0.5, 0.1832], ["Si", 0.125, 0.125, 0.1374], ["Si", 0.375, 0.375, 0.1374], ["Si", 0.125, 0.625, 0.1374], ["Si", 0.375, 0.875, 0.1374], ["Si", 0.625, 0.125, 0.1374], ["Si", 0.875, 0.375, 0.1374], ["Si", 0.625, 0.625, 0.1374], ["Si", 0.875, 0.875, 0.1374], ["Si", 0.9955, 0.0028, 0.091], ["Si", 0.2458, 0.2524, 0.0903], ["Si", 0.9995, 0.5002, 0.0892], ["Si", 0.2564, 0.7468, 0.0899], ["Si", 0.4966, 0.9947, 0.0928], ["Si", 0.7528, 0.2515, 0.0915], ["Si", 0.4974, 0.5055, 0.0929], ["Si", 0.7423, 0.7585, 0.0904], ["Si", 0.1275, 0.3791, 0.0394], ["Si", 0.3767, 0.1206, 0.0484], ["Si", 0.1338, 0.8845, 0.0479], ["Si", 0.385, 0.6248, 0.0405], ["Si", 0.625, 0.3822, 0.0501], ["Si", 0.8698, 0.1263, 0.042], ["Si", 0.6115, 0.8808, 0.0413], ["Si", 0.8651, 0.6295, 0.0465], ["Si", 0.016, 0.2306, 0.9964], ["Si", 0.2316, 0.0292, 0.9992], ["Si", 0.0189, 0.7412, 0.01], ["Si", 0.3033, 0.4556, 0.9987], ["Si", 0.5069, 0.2469, 0.008], ["Si", 0.7029, 0.0435, 0.9986], ["Si", 0.5198, 0.7336, 0.9877], ["Si", 0.7176, 0.5239, 0.0005], ["N", 0.1134, 0.6195, 0.4731], ["O", 0.1768, 0.2771, 0.8848], ["Hf", 0.3993, 0.0687, 0.5682], ["Hf", 0.7662, 0.52, 0.6801], ["O", 0.0259, 0.5719, 0.9119], ["O", 0.2729, 0.4654, 0.7738], ["O", 0.2219, 0.9262, 0.7534], ["O", 0.2262, 0.2227, 0.5097], ["Hf", 0.453, 0.9732, 0.9125], ["O", 0.2767, 0.171, 0.6881], ["O", 0.7363, 0.957, 0.9546], ["O", 0.726, 0.9147, 0.6165], ["Hf", 0.4495, 0.4632, 0.7998], ["O", 0.7671, 0.4485, 0.9547], ["Hf", 0.9868, 0.224, 0.7612], ["O", 0.0412, 0.0657, 0.4901], ["O", 0.9666, 0.0366, 0.7635], ["O", 0.3007, 0.5072, 0.9439], ["O", 0.2677, 0.2136, 0.5926], ["O", 0.8194, 0.2997, 0.7623], ["O", 0.3, 0.9214, 0.6623], ["O", 0.383, 0.15, 0.9013], ["O", 0.268, 0.744, 0.5145], ["O", 0.2375, 0.539, 0.8578], ["O", 0.8038, 0.9557, 0.8579], ["Hf", 0.7137, 0.2897, 0.9253], ["N", 0.9957, 0.775, 0.9523], ["Hf", 0.1374, 0.6328, 0.5438], ["O", 0.5558, 0.3623, 0.9105], ["O", 0.6094, 0.6285, 0.6945], ["O", 0.9544, 0.5779, 0.5644], ["Hf", 0.625, 0.2556, 0.7362], ["O", 0.0096, 0.2562, 0.5827], ["N", 0.4593, 0.7875, 0.9365], ["N", 0.1956, 0.4808, 0.578], ["O", 0.5234, 0.6901, 0.5919], ["O", 0.7454, 0.413, 0.5715], ["O", 0.6899, 0.6359, 0.8061], ["Hf", 0.1038, 0.1097, 0.5483], ["Hf", 0.0111, 0.1837, 0.8873], ["N", 0.9723, 0.5742, 0.6712], ["Hf", 0.2866, 0.7489, 0.7512], ["N", 0.7307, 0.7058, 0.5139], ["O", 0.4559, 0.4856, 0.5848], ["B", 0.7322, 0.0533, 0.87], ["O", 0.4936, 0.5692, 0.8675], ["O", 0.9772, 0.2912, 0.8337], ["N", 0.9948, 0.8258, 0.8592], ["Hf", 0.6579, 0.5895, 0.5534], ["O", 0.4381, 0.6404, 0.7728], ["Hf", 0.3327, 0.3663, 0.5529], ["O", 0.9251, 0.7997, 0.7643], ["O", 0.7604, 0.7223, 0.8904], ["Hf", 0.8825, 0.0396, 0.6219], ["O", 0.4626, 0.8669, 0.7491], ["Hf", 0.8152, 0.7694, 0.8245], ["O", 0.9939, 0.9738, 0.5735], ["O", 0.9524, 0.2623, 0.9463], ["Hf", 0.6315, 0.764, 0.6438], ["Hf", 0.9246, 0.4008, 0.5497], ["O", 0.2263, 0.4058, 0.6716], ["O", 0.3671, 0.6232, 0.6407], ["Hf", 0.1459, 0.9084, 0.6261], ["O", 0.7896, 0.1609, 0.8828], ["Hf", 0.2924, 0.1377, 0.8351], ["O", 0.8842, 0.8771, 0.4746], ["Hf", 0.5982, 0.7254, 0.7537], ["O", 0.456, 0.0072, 0.5102], ["B", 0.0393, 0.6441, 0.9472], ["O", 0.8021, 0.2747, 0.5039], ["O", 0.5272, 0.9941, 0.6069], ["Hf", 0.1419, 0.2501, 0.6432], ["Hf", 0.27, 0.3202, 0.7307], ["O", 0.9228, 0.6063, 0.8215], ["Hf", 0.1249, 0.9152, 0.9041], ["O", 0.3696, 0.3291, 0.8394], ["O", 0.0943, 0.6161, 0.9886], ["N", 0.1811, 0.2323, 0.7852], ["O", 0.3923, 0.0921, 0.7809], ["O", 0.6966, 0.8388, 0.7049], ["Hf", 0.6608, 0.5658, 0.9011], ["N", 0.9525, 0.8696, 0.659], ["O", 0.6061, 0.0337, 0.8721], ["Hf", 0.5441, 0.996, 0.8024], ["O", 0.979, 0.0173, 0.9229], ["O", 0.1304, 0.1344, 0.9841], ["Hf", 0.373, 0.0277, 0.7121], ["O", 0.0534, 0.2713, 0.7032], ["N", 0.1347, 0.0372, 0.8512], ["N", 0.7212, 0.1189, 0.5882], ["O", 0.6479, 0.1306, 0.7875], ["O", 0.5771, 0.4881, 0.5051], ["O", 0.2337, 0.9851, 0.5703], ["Hf", 0.9367, 0.6979, 0.6231], ["B", 0.4422, 0.5961, 0.6059], ["Hf", 0.1921, 0.5727, 0.6447], ["O", 0.7569, 0.4339, 0.8689], ["O", 0.8256, 0.5603, 0.7417], ["N", 0.3907, 0.3289, 0.9819], ["O", 0.674, 0.8634, 0.7932], ["Hf", 0.3542, 0.6446, 0.904], ["O", 0.1824, 0.6629, 0.707], ["Hf", 0.0118, 0.6162, 0.7433], ["O", 0.629, 0.1465, 0.48], ["Hf", 0.8584, 0.9273, 0.7144], ["O", 0.5319, 0.1124, 0.7058], ["N", 0.1452, 0.722, 0.7919], ["Hf", 0.0818, 0.6573, 0.8537], ["Hf", 0.3707, 0.3299, 0.912], ["O", 0.8339, 0.0862, 0.6855], ["O", 0.4497, 0.336, 0.7437], ["O", 0.2731, 0.971, 0.9489], ["N", 0.1245, 0.7268, 0.6059], ["Hf", 0.8577, 0.8688, 0.919], ["O", 0.035, 0.4519, 0.7738], ["O", 0.6237, 0.4098, 0.7864], ["Hf", 0.8023, 0.454, 0.8017], ["O", 0.2199, 0.7599, 0.891], ["O", 0.3954, 0.9516, 0.8518], ["B", 0.652, 0.014, 0.6026], ["O", 0.9822, 0.4228, 0.4902], ["Hf", 0.6616, 0.2547, 0.5491], ["Hf", 0.1576, 0.3876, 0.8238], ["N", 0.7511, 0.6431, 0.6223], ["O", 0.6927, 0.3596, 0.6848], ["N", 0.6214, 0.6198, 0.9705], ["O", 0.0739, 0.0827, 0.6403], ["N", 0.6191, 0.1678, 0.9738], ["N", 0.3657, 0.3889, 0.4829], ["Hf", 0.0761, 0.9123, 0.7966], ["O", 0.4814, 0.2358, 0.5579]]}, "definitions": "The barrier for holes is the channel's valence edge less the insulator's, and that for electrons is the insulator's conduction edge less the channel's. By our own rule, the glass's valence edge passes over one filled level for every 20 anions, which in oxides usually puts it 0.2 to 0.7 eV under the highest, and with nitrogen can put it further. Its conduction edge passes over up to as many empty levels that are spread over fewer than ten atoms.", "run_times": ["r²SCAN and HSE06 on the channel's crystal in our DFT code (8 atoms): 26 s on 16 vCPUs (Intel Xeon).", "melt, quench and vibrations of the glass with PET-MAD, 6 runs (108 atoms): 950 to 2,471 s each on 4 vCPUs (AMD EPYC, Intel Xeon).", "r²SCAN relaxation of the glass in our DFT code, 6 runs (108 atoms): 266 to 826 s each on 16 vCPUs (AMD EPYC, Intel Xeon).", "levels of the glass in our DFT code, once with HSE06 and twice with dielectric-dependent PBE0, 6 runs (108 atoms): 494 to 884 s each on 16 vCPUs (AMD EPYC, Intel Xeon).", "melt and quench of the insulator on the channel with PET-MAD, 10 runs (219 atoms): 576 to 1,188 s each on 16 vCPUs (AMD EPYC, Intel Xeon).", "r²SCAN relaxation of the stack in our DFT code, 10 runs (219 atoms): 165 to 407 s each on 16 vCPUs (AMD EPYC, Intel Xeon)."]}